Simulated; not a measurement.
{"formula": "Nb3CuAl3Si2", "space_group": "P-62m", "property": "Bader charges", "method": {"name": "r²SCAN, with Bader's analysis of the density", "program": "our DFT code", "known_error": "In our tests on over 100 crystals, our DFT code's and VASP's mean charges of an element differed by 0.01 e in the median, and by about 0.3 e at most, in perchlorates, where our DFT code's match a calculation with all the electrons."}, "notes": ["A Bader charge is not an oxidation state: in a salt it's usually smaller, and in an alloy it also counts how the atoms share the space.", "Our own script averages the atoms' charges, and gives any maximum of the density on a bond between two like atoms of a non-metal or metalloid to those atoms.", "Electrons between the atoms, as in an electride, count as an atom's unless the density has a maximum there."], "structure": {"cell": {"a": 6.611, "c": 3.52}, "sites": [["Nb", "3f", 0.4078, 0, 0], ["Cu", "1a", 0, 0, 0], ["Al", "3g", 0.7471, 0, 0.5], ["Si", "2d", "1/3", "2/3", 0.5]], "relaxed_in": "r²SCAN", "starting_structure": "a calculated one from the Alexandria database"}, "values": {"mean_charges_e": {"Nb": 0.71, "Cu": -2.66, "Al": 1.63, "Si": -2.18}, "mean_basin_volumes_Å3": {"Nb": 15.6, "Cu": 21.5, "Al": 7.3, "Si": 21.5}}, "ground_state": {"method": "r²SCAN", "program": "our DFT code", "energy_above_hull_meV_per_atom": 73, "magnetic_order": "none"}, "run_times": {"this_property": ["Our DFT code, r²SCAN single point with Bader charges (9 atoms, 896 k-points): 36 s on 4 vCPUs (AMD EPYC)."]}}